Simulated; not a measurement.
{"formula": "CdCN2", "space_group": "R-3m", "property": "core-level binding energy in X-ray photoemission", "of": {"line": "N 1s"}, "method": {"name": "HSE06 without the valence electrons' spin–orbit coupling, with a core electron taken out of one atom in a supercell of 64 atoms, and the valence electrons relaxed (ΔSCF)", "program": "dft", "known_error": "In our tests without moments, this calculation in HSE06 missed 25 measured lines of B to Ti by 0.45 eV on average, mostly on the low side."}, "notes": ["The hole leaves the supercell charged. The DFT code adds 0.55 eV for its periodic images, with the electrons' permittivity of 3.2 to 6.0 that it gives in r²SCAN.", "Counted from the valence band's top, an energy tells as much of that top as of the atom's charge, and a spectrum that is counted from the Fermi level would lie higher.", "The energies are the calculation's own, with no measured line to set their scale. In the supercell, the DFT code's search for a lower state of the electrons was off. Satellites, vibrations and surfaces are left out.", "The remaining notes are on the crystal's structure and ground state.", "The gap in r²SCAN is typically 20 to 30% too narrow, by our tests."], "structure": {"cell": {"a": 3.547, "c": 14.548}, "sites": [["Cd", "3a", 0, 0, 0], ["C", "3b", 0, 0, 0.5], ["N", "6c", 0, 0, 0.4156]], "relaxed_in": "r²SCAN", "starting_structure": "a measured one from the Crystallography Open Database"}, "values": {"binding_energy_from_the_valence_band_top_eV": 395.86, "counted_from": "the valence band's top"}, "ground_state": {"method": "r²SCAN", "program": "dft", "energy_above_hull_meV_per_atom": 0, "magnetic_order": "none"}, "notes_on_the_results": {"notes": ["The same calculation in plain r²SCAN gives 396.89 eV. Part of that difference is the core's own, and alike in all of the element's crystals."]}, "run_times": {"this_property": ["HSE06 single point (4 atoms, 128 k-points): 7 s on 16 vCPUs (AMD EPYC).", "r²SCAN DFPT permittivity and Born charges with their ground state (4 atoms, 320 k-points): 42 s on 4 vCPUs (Intel Xeon).", "pydefect, image-charge correction: 2 s on 4 vCPUs (AMD EPYC).", "HSE06 ΔSCF core-level binding energy from a ground state and a spin-polarised core-hole run (64 atoms, 2×2×2 k-mesh): 9.5 min on 16 vCPUs (AMD EPYC).", "r²SCAN single point (4 atoms, 128 k-points): 1 s on 4 vCPUs (AMD EPYC).", "r²SCAN ΔSCF core-level binding energy from a ground state and a spin-polarised core-hole run (64 atoms, 2×2×2 k-mesh): 50 s on 16 vCPUs (Intel Xeon).", "Together these used 2.8 vCPU-hours."]}}